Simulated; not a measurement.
{"formula": "Pt2Si", "space_group": "I4/mmm", "property": "dilute substitutional solute", "of": {"solute": "Ge"}, "method": {"name": "r²SCAN supercell, relaxed in a fixed cell and corrected for its strain", "program": "our DFT code", "known_error": "In pure non-magnetic metals, plain r²SCAN missed 22 measured heats of solution by 0.13 eV on average and up to 0.5, 32 changes of volume by 0.6 Å³ and up to 3.8, with transition metals' the worst, and 18 bindings with a vacancy by 0.07 eV and up to 0.2, and all three heats at saturation were 0.3 to 0.7 eV too high; no compound was checked."}, "notes": ["One atom of Ge took the place of one of Si or Pt in a supercell of 48 atoms that repeats every 9.9 Å, and the atoms were relaxed in the fixed cell. Each of two unlike sites was calculated.", "No site between the atoms was calculated. Each relaxation kept its starting symmetry, so a lower form with less would have been missed. Zero-point motion and the entropy of vibrations are left out.", "The values leave out spin–orbit coupling."], "structure": {"cell": {"a": 3.945, "c": 5.952}, "sites": [["Pt", "4d", 0, 0.5, 0.25], ["Si", "2a", 0, 0, 0]], "relaxed_in": "r²SCAN", "starting_structure": "a measured one from the Crystallography Open Database"}, "values": {"replaces": "Si", "heat_of_solution_from_its_element_eV": -0.81, "chemical_potential_of_the_replaced_atom_for_that_heat_from_its_element_eV": -1.88, "heat_of_solution_at_saturation_eV": 0.05, "change_of_volume_Å3_per_solute_atom": 3.4}, "ground_state": {"method": "r²SCAN", "program": "our DFT code", "energy_above_hull_meV_per_atom": 0, "magnetic_order": "none"}, "repeats": [{"of": "a solute", "report": ["Ge as a solute, by VASP in r²SCAN, with the atoms where our DFT code left them, and our DFT code's values in brackets: its heat of solution is −0.84 eV (−0.81), its heat at saturation is 0.03 eV (0.05) and it changes the volume by 3.3 Å³ (3.4).", "Only the sites that gave those values were repeated. The repeat keeps the first calculation's atoms and supercell, so it doesn't show whether a lower form was missed, or test the supercell's size. It takes the first calculation's corrections for finer k-points and for the cell's swelling, its bulk modulus, and its chemical potentials as counted from the elements."], "run_times": {"this_calculation": ["Our DFT code, r²SCAN single point (3 atoms, 432 k-points): 3 s on 4 vCPUs (Intel Xeon 6975P-C)."]}}], "notes_on_the_results": {"notes": ["Its heat of solution on Si is −0.81 eV, counted from Ge (space group Fd-3m), so dissolving it gives off heat. That is for the growth of the host that favours the solute most, with a chemical potential, counted from the element at 0 K, of −1.88 eV for Si, in equilibrium with solid Pt₅Si₂ from our own calculations. It would be 1.84 eV on Pt, in the growth that favours each. So those differences aren't site preferences. In a growth in which the host is poorest in Si, the Ge prefers the site of Si to that of Pt by 3.36 eV. In a growth in which the host is poorest in Pt, the Ge prefers the site of Si to that of Pt by 1.24 eV. At saturation the heat on Si is 0.05 eV, with chemical potentials, counted from the elements at 0 K, of −0.59 eV for Ge and −1.59 eV for Si, in equilibrium with solid Pt₄GeSi from Alexandria. That heat depends on how stable solid Pt₄GeSi really is, for which only a predicted structure was used. The higher that is, the less dissolves.", "Relaxing moves the nearest atoms: 8 Pt by 0.06 Å outwards on average. By the cell's stress and the host's bulk modulus, each atom of Ge would swell the crystal by 3.4 Å³, or 22% of a mean atom's volume. No moment was put on the solute."]}, "run_times": {"this_property": ["Our DFT code, r²SCAN single point, 7 runs: from 9 s (3 atoms, 3,072 k-points) to 99 s (48 atoms, 192 k-points) on 16 vCPUs (AMD EPYC), summing to 4.2 min.", "Our DFT code, r²SCAN relaxation in a fixed cell, 4 runs (48 atoms, 3×3×3 k-mesh): from 19 s to 50 s (both of those: 5 steps) on 16 vCPUs (AMD EPYC), summing to 1.9 min.", "Its runs, timed or not, include those on the perfect crystal, but not any shared ones behind its elements' energies and its competing phases."]}}